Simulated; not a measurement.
{"formula": "Co2(SeO3)Cl2", "space_group": "P2_1/m", "property": "orbital make-up of the electronic states", "method": {"name": "r²SCAN+U+rVV10 (U = 2.3 eV on Co), with Löwdin's projections of the states", "program": "our DFT code", "known_error": "In our tests on eleven compounds of Cr to Ni, VASP's U, which acts on other orbitals than our DFT code's, gave the d states 1 to 9 points more of the valence edge, in one made the lowest empty state another band's, and moved the d states' centre up by up to 0.4 eV and the anion's p down by up to 0.6 in the five where those were compared, while another choice of orbitals often changes a share by 10 to 60% of itself."}, "notes": ["Our DFT code projects the states on free atoms' orbitals, made orthogonal by Löwdin's method, and our own script averages over energy, so counts and shares are approximate.", "A shell's centre is the mean energy of the middle 80% of its filled states, over all its element's atoms, and its marks are the means around their 10% and 90% points. Its count includes its share of the bonds, so a formally empty shell has one too.", "What a shell has below the lowest energy that is counted, as in the 2s bands of N, O and F, is left out, so its count can be short.", "Energies are from the valence-band top, and states are counted down to −12 eV. A shell may have gaps between its marks, so its centre is a mean and needn't be a level. Weight in a distant band can pull a mark far out, and the centre too.", "The U lowers the filled states of the shell that it acts on and raises the empty ones, so these figures depend on its size.", "The shares of the highest filled and the lowest empty state are means over any states that are degenerate with them. Those within 0.3 eV can differ, since a flatter band nearby can outweigh that state.", "The rest of the states lies in shells that aren't named, such as most elements' outer s, or in no orbital, as between the atoms. Most metals' empty p shells aren't projected on, so their neighbours' counts and shares take in part of that weight.", "These states are calculated without spin–orbit coupling, which would split Se 4p.", "The remaining notes are on the crystal's structure and ground state.", "In our tests on oxides, the gap in r²SCAN with a U missed measured ones by 0.5 eV on average, and was about as often too wide as too narrow.", "r²SCAN+U+rVV10 can choose the wrong magnetic order, or give one to a crystal that really has none."], "caution": "The crystal's structure or ground state is in some doubt; see the notes after the results.", "structure": {"cell": {"a": 4.98, "b": 6.501, "c": 8.134, "beta": 105.59}, "sites": [["Co", "2a", 0, 0, 0], ["Co", "2e", 0.251, 0.25, 0.768], ["Se", "2e", 0.5877, 0.25, 0.2307], ["Cl", "2e", 0.1684, 0.25, 0.4822], ["Cl", "2e", 0.759, 0.25, 0.7849], ["O", "2e", 0.2645, 0.25, 0.0715], ["O", "4f", 0.2599, 0.5476, 0.8436]], "relaxed_in": "r²SCAN+U+rVV10 (U = 2.3 eV on Co)", "starting_structure": "a calculated one from the Open Quantum Materials Database"}, "values": {"filled_shells": {"Co 3d": {"electrons_per_atom": 7.2, "centre_eV": -2.9, "lower_mark_eV": -5.4, "upper_mark_eV": -0.7}, "Se 4p": {"electrons_per_atom": 2.0, "centre_eV": -5.49, "lower_mark_eV": -7.4, "upper_mark_eV": -1.6}, "Cl 3p": {"electrons_per_atom": 5.6, "centre_eV": -2.07, "lower_mark_eV": -4.7, "upper_mark_eV": -0.2}, "O 2p": {"electrons_per_atom": 4.9, "centre_eV": -3.7, "lower_mark_eV": -7.1, "upper_mark_eV": -1.1}}, "shares_within_0.3_eV_of_the_valence_band_top_percent": {"Cl 3p": 69, "Co 3d": 19, "O 2p": 8, "Se 4p": 1, "the rest": 3}, "shares_within_0.3_eV_of_the_conduction_band_bottom_percent": {"Co 3d": 90, "O 2p": 3, "Se 4p": 3, "Cl 3p": 2, "the rest": 2}, "shares_of_the_highest_filled_state_percent": {"Cl 3p": 65, "Co 3d": 19, "O 2p": 10, "Se 4p": 2, "the rest": 4}, "shares_of_the_lowest_empty_state_percent": {"Co 3d": 86, "Se 4p": 6, "Cl 3p": 2, "O 2p": 2, "the rest": 4}}, "ground_state": {"method": "r²SCAN+U+rVV10", "program": "our DFT code", "energy_above_hull_meV_per_atom": 31, "magnetic_order": "antiferromagnetic"}, "notes_on_the_results": {"notes": ["The remaining notes are on the crystal's structure and ground state.", "The electrons with a U may settle in several states, and this is the lowest that a search found in this cell."]}, "run_times": {"this_property": ["Our DFT code, r²SCAN+U+rVV10 single point with density of states (32 atoms, 48 k-points, 378-point k-mesh for the density of states, spin-polarised): 8.6 min on 16 vCPUs (Intel Xeon)."]}}